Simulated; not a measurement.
{"formula": "MgHg3Te4", "space_group": "Pmn2_1", "property": "electric field gradients and quadrupole couplings", "method": {"name": "r²SCAN+rVV10", "program": "dft", "known_error": "These runs use's own PAW data, which differ from the ground state's."}, "notes": ["The gradients are for atoms at rest. Vzz is the tensor's principal value of largest size. A coupling is the size of eQVzz/h, for the isotope's tabulated quadrupole moment Q (Stone, IAEA, INDC(NDS)-0833, 2021). A site's number counts its element's sites in the structure's order.", "Spin–orbit coupling is left out, which can move the gradients at and beside Hg and Te. In our tests it moved some heavy elements' by next to nothing, and Bi's in Bi₂Se₃ by over half.", "The remaining notes are on the crystal's structure and ground state.", "The ground state's band edges weren't searched for again with spin–orbit coupling, so its gap with that may be too wide. The ground state's two gaps alone don't show whether spin–orbit coupling has inverted the bands.", "With spin–orbit coupling a gap in r²SCAN+rVV10 is usually too narrow, unless the bands are inverted, so it needn't be nearer the real one than the gap without."], "caution": "The crystal's structure or ground state is in some doubt; see the notes after the results.", "values": {"sites": {"Mg": {"Vzz_1e21_V_per_m2": 0.024, "asymmetry": 0.0, "isotope": "25Mg", "quadrupole_coupling_size_MHz": 0.117, "highest_NQR_line_MHz": 0.035}, "Hg1": {"Vzz_1e21_V_per_m2": 0.96, "asymmetry": 0.19, "Vzz_axis": "at 57° to its shortest bond (to Te)", "isotope": "201Hg", "quadrupole_coupling_size_MHz": 8.96, "highest_NQR_line_MHz": 4.51}, "Hg2": {"Vzz_1e21_V_per_m2": 0.76, "asymmetry": 0.27, "Vzz_axis": "at 70° to its shortest bond (to Te)", "isotope": "201Hg", "quadrupole_coupling_size_MHz": 7.14, "highest_NQR_line_MHz": 3.61}, "Te1": {"Vzz_1e21_V_per_m2": -15.3, "asymmetry": 0.03}, "Te2": {"Vzz_1e21_V_per_m2": -17.7, "asymmetry": 0.13}, "Te3": {"Vzz_1e21_V_per_m2": -17.9, "asymmetry": 0.09}}}, "structure": {"cell": {"a": 9.175, "b": 7.948, "c": 7.549}, "sites": [["Mg", "2a", 0, 0.1667, 0], ["Hg", "2a", 0, 0.834, 0.5015], ["Hg", "4b", 0.2501, 0.6662, 0.0017], ["Te", "2a", 0, 0.1676, 0.3693], ["Te", "2a", 0, 0.8371, 0.8761], ["Te", "4b", 0.2475, 0.3315, 0.8764]], "relaxed_in": "r²SCAN+rVV10", "starting_structure": "a calculated one from the Alexandria database"}, "ground_state": {"method": "r²SCAN+rVV10", "program": "dft", "energy_above_hull_meV_per_atom": 18, "magnetic_order": "none"}, "notes_on_the_results": {"notes": ["We haven't compared a gradient at Hg1 and Hg2 with measurement, so the known error doesn't cover it.", "The remaining notes are on the crystal's structure and ground state.", "In r²SCAN+rVV10, a gap as narrow as this crystal's is often half the real one, or less."]}, "run_times": {"this_property": ["r²SCAN+rVV10 single point with electric field gradients (16 atoms, 72 k-points): 94 s on 4 vCPUs (Intel Xeon)."]}}